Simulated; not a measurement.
{"step": "MoO2(NH3)Br2* → MoO2(NH2)Br2* + H*", "face": "β-Mo₂N(001)", "about": "Part of a network of reactions for the thermal atomic layer deposition of Mo2N on itself. The slab was cut from the crystal at rev-vdW-DF2's lattice (a = 4.244, c = 7.987 Å), and is 10.3 Å thick, with its lowest 67% of atoms held and Mo and N outermost. In rev-vdW-DF2 it had the lowest surface energy of 12 endings with the film's own formula, of 8 low-index faces that aren't polar, each in its smallest cell. In rev-vdW-DF2's tests of this slab with Cl, CO and an adatom, a finer k-mesh than the energies' moved an energy of adsorption by up to 0.03 eV (1.3%), a wider cell (where the site was the same) by 0.01 eV (0.4%), and more held layers by 0.01 eV (0.6%), where the percentages are of those energies' mean size. In rev-vdW-DF2 3.5% of the bulk crystal's phonon modes are imaginary, down to 125i cm⁻¹, so it may distort, though this slab didn't. By that functional's static energies this ending would take up more N wherever the film is stable, so a lone fragment here binds to a face that would probably be partly covered. Vibrations are taken on a rigid slab, so by the reduced mass the stretch of a bond to one of its N, other than H's, can be a quarter or more too low. The film is taken to be this form of the crystal, though it may grow in another, or be amorphous.", "method": "Plane-wave PAW DFT in our DFT code. rev-vdW-DF2 made the structures and vibrations, from starts that learned potentials proposed, and r²SCAN+rVV10, optB88-vdW and RPBE are single points on those structures. optB88-vdW is close kin to rev-vdW-DF2, so their agreement shows little, and RPBE has no dispersion, so it binds large fragments too weakly. A star marks what is adsorbed. Each fragment is alone in its cell on a clean face, where a film that grows is crowded and rough. Energies are electronic, with no zero-point energy unless they say so. The slab is Mo72N36, with its lowest 72 atoms held, in a cell of 1.08 nm² by 27.5 Å, with a dipole correction. Its k-mesh is 2×2 shifted for structures and 3×3 shifted for energies, which are extrapolated from a Gaussian smearing of 0.2 eV. Each energy had a search for lower electronic states. rev-vdW-DF2's also tested for a magnet, and the other methods have spin only where it found one. Wavenumbers are with the slab held still, so by the reduced mass the stretch of a bond to one of its atoms is too low, by up to about half where that atom is much the lighter. Reactants and products are each at their lowest found, and apart, from runs that aren't among those timed here. Atoms count as bonded within 1.22 times the sum of their covalent radii plus 0.1 Å, and hollows of different stacking aren't told apart.", "search": "The learned potential PET-MAD began 18 scans and 40 guesses with the bonds half made, and refined the lowest, which it also tried at 24 other places. Another learned potential climbed from 32 copies of the lowest tops. DFT tried 2 of the lowest paths, and a lower one may exist. Moves between sites and conformers are taken to be faster than the step. One calculator jumped between all these structures, which is the likely cause of any warning on its trajectory's energy.", "known_errors": ["Against 15 barriers of small molecules on Ru, Rh, Ir and NiAl, derived from measurements (three are those of functionals that match molecular beams, one of them RPBE), the mean absolute error was 0.41 eV (46% of the mean size) in rev-vdW-DF2, 0.50 (55%) in r²SCAN+rVV10, 0.35 (39%) in optB88-vdW and 0.16 (18%) in RPBE. On average rev-vdW-DF2 put the 7 from the gas 0.56 eV (77%) too low, the 5 splittings on the surface 0.29 eV (31%) too low and the 3 recombinations 0.28 eV (22%) too high. In rev-vdW-DF2, 29 differences between them of over 0.2 eV (0.87 on average) were 58% off, and 86% had the right sign. So rev-vdW-DF2 missed our pass mark (0.2 eV and 25%, with differences under 50% off and 85% right in sign). RPBE met it. Trends between faces are barely tested. No measured case had a halogen, a precursor or a large ligand, or was on Mo or a silicide.", "In all 26 whole reactions that were checked against tabulated enthalpies (of metal halides, carbonyls and RuO₄), all four methods put the way from the gaseous precursor to the film too far uphill, by a mean 1.6 to 1.9 eV a molecule (47% to 57% of the mean size). Their spread doesn't show this error, and how it's shared among the steps is unknown.", "A random 162 steps were searched again on PET-MAD alone, about three times as hard and from another seed. In rev-vdW-DF2 its top was over 0.1 eV lower (about 14% of a typical barrier) in 24, and that much higher in 11. Only 10 of the lower ones were converged saddles that lead to the products, and those were at most 0.5 eV lower.", "As a test of the program alone, VASP made r²SCAN+rVV10 single points on the same structures for 1099 steps of smaller fragments without spin. Its barriers differed from our DFT code's by a mean 0.004 eV (0.6% of their mean size), and by at most 0.03."], "outcome": "The top is a saddle that was converged on DFT's forces, with a negative curvature along its mode. DFT relaxations from its two sides gave the structures before and after it. Those could stop at 0.05 eV/Å, so either may be a shelf and no true minimum.", "top_above_the_reactants_eV": {"rev-vdW-DF2": 1.97, "r²SCAN+rVV10": 2.14, "optB88-vdW": 1.95, "RPBE": 1.96, "range": "0.19 eV, 9% of their mean size (0.19 eV without RPBE)"}, "reaction_energy_eV": {"rev-vdW-DF2": 0.25, "r²SCAN+rVV10": 0.29, "optB88-vdW": 0.28, "RPBE": 0.32, "range": "0.07 eV, 25% of their mean size (0.04 eV without RPBE)", "signs": "agree"}, "rates": {"about": "By transition-state theory, at kT/h over the highest in free energy of the top and the two sides, with no tunnelling, diffusion or count of equivalent paths. Where two fragments meet, a constant is per site, and is to be multiplied by both coverages. The adsorbate's atoms vibrate harmonically on a rigid slab, with imaginary modes and those under 50 cm⁻¹ raised to that, which understates the entropy of what is loosely bound.", "°C": [200, 300, 400], "forward": {"rev-vdW-DF2_zero_point_change_to_the_top_eV": -0.18, "rev-vdW-DF2_prefactor_over_the_top_at_300_°C_per_s": "6.0e+12", "log10_rate_constant_per_s": {"rev-vdW-DF2": [-6.2, -2.9, -0.5], "r²SCAN+rVV10": [-8.1, -4.5, -1.9], "optB88-vdW": [-6.0, -2.7, -0.4], "RPBE": [-6.2, -2.8, -0.5], "range": [2.1, 1.8, 1.5], "range_without_RPBE": [2.1, 1.8, 1.5]}}, "backward": {"rev-vdW-DF2_zero_point_change_to_the_top_eV": 0.01, "rev-vdW-DF2_prefactor_over_the_top_at_300_°C_per_s": "1.6e+13", "log10_rate_constant_per_s": {"rev-vdW-DF2": [-5.2, -1.9, 0.3], "r²SCAN+rVV10": [-6.7, -3.2, -0.7], "optB88-vdW": [-4.7, -1.5, 0.7], "RPBE": [-4.4, -1.3, 0.9], "range": [2.3, 1.9, 1.6], "range_without_RPBE": [2.0, 1.7, 1.4]}}}, "in_rev-vdW-DF2": {"apart": {"MoO2(NH3)Br2*": "Mo to 4 Mo; Br to 1 Mo (×2); O to 1 Mo (×2)", "MoO2(NH2)Br2*": "Mo to 4 Mo; Br to 1 Mo; N to 1 Mo; O to 1 Mo (×2)", "H*": "H to 4 Mo"}, "along_the_path": {"before": {"eV_against_the_top_on_the_structures_mesh": -0.39, "parting_N4–H7_Å": 1.03, "bonded": "Mo to 4 Mo; Br to 1 Mo; O to 1 Mo (×2)"}, "top": {"eV_against_the_top_on_the_structures_mesh": 0.0, "parting_N4–H7_Å": 1.34, "bonded": "Mo to 4 Mo; Br to 1 Mo; N to 1 Mo; H to 1 Mo; O to 1 Mo (×2)"}, "after": {"eV_against_the_top_on_the_structures_mesh": -1.4, "parting_N4–H7_Å": 2.88, "bonded": "Mo to 4 Mo; Br to 1 Mo; N to 1 Mo; H to 5 Mo; O to 1 Mo (×2)"}}, "at_the_top": {"bonds_to_the_slab_Å": {"Mo1–Mo(s)": [3.06, 3.08, 3.1, 3.22], "Br2–Mo(s)": [2.62], "N4–Mo(s)": [2.3], "H7–Mo(s)": [1.89], "O8–Mo(s)": [1.97], "O9–Mo(s)": [1.98]}, "own_bonds_Å": {"Mo1–Br2": 2.63, "Mo1–Br3": 2.51, "Mo1–N4": 2.22, "N4–H5": 1.03, "N4–H6": 1.03, "N4–H7": 1.34, "Mo1–O8": 1.85, "Mo1–O9": 1.84}, "bader_charge_e": -1.41, "bader_charges_e": {"Mo1": 1.75, "Br2": -0.47, "Br3": -0.48, "N4": -1.07, "H5": 0.4, "H6": 0.4, "H7": 0.05, "O8": -0.99, "O9": -0.99}, "work_function_eV": {"clean": 4.15, "with_it": 4.96}, "d_band_centre_of_the_bonded_atoms_when_clean_eV": -0.3, "largest_move_of_a_slab_atom_Å": 0.12, "wavenumbers_cm-1": "1136i 37 38 69 85 98 105 137 138 181 240 265 282 337 376 454 473 491 584 638 671 948 1121 1438 1517 3323 3405", "structure_Å": "Mo1 0.00 0.00 2.08; Br2 -1.86 -1.84 2.32; Br3 0.20 0.18 4.57; N4 1.61 1.53 2.06; H5 2.35 1.08 2.62; H6 1.25 2.32 2.61; H7 2.43 2.19 1.23; O8 1.28 -1.30 1.77; O9 -1.28 1.29 1.77; Mo(s) -1.57 -1.55 -0.27; Mo(s) 1.47 1.47 -0.23; Mo(s) -1.50 1.46 -0.18; Mo(s) 1.42 -1.50 -0.19"}}, "run_times": ["a search for a fragment's poses with the learned potential PET-MAD (117 atoms): 1,673 s on 16 vCPUs (Intel Xeon).", "a search for a step's saddles with the learned potential PET-MAD (117 atoms): 2,752 s on 16 vCPUs (AMD EPYC).", "rev-vdW-DF2 search for a saddle and its ends in our DFT code, with the learned potential PET-MAD choosing the steps, 2 runs (117 atoms): 1,011 to 1,987 s each on 16 vCPUs (AMD EPYC).", "rev-vdW-DF2 relaxation of a slab in our DFT code (108 atoms): 56 s on 16 vCPUs (AMD EPYC).", "rev-vdW-DF2 single point on a slab in our DFT code, with a search for lower electronic states, 3 runs (108 to 117 atoms): 31 to 1,707 s each on 16 vCPUs (AMD EPYC, Intel Xeon).", "r²SCAN+rVV10 single point on a slab in our DFT code, with a search for lower electronic states, 2 runs (108 to 117 atoms): 227 to 241 s each on 16 vCPUs (AMD EPYC).", "optB88-vdW single point on a slab in our DFT code, with a search for lower electronic states, 2 runs (108 to 117 atoms): 95 to 98 s each on 16 vCPUs (AMD EPYC, Intel Xeon).", "RPBE single point on a slab in our DFT code, with a search for lower electronic states, 2 runs (108 to 117 atoms): 81 to 122 s each on 16 vCPUs (Intel Xeon).", "searches for saddles and their ends with a learned potential, and not DFT (117 atoms): 27 s on one shared H100.", "rev-vdW-DF2 force constants of an adsorbate by finite differences in our DFT code, 2 runs (117 atoms): 861 to 1,654 s each on 16 vCPUs (Intel Xeon)."]}